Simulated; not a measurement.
{"formula": "KB6", "space_group": "Pm-3m", "property": "relaxed structure and ground state", "method": {"name": "vdW-DF3-opt2", "program": "VASP 6.6.1", "in_general": "The crystal is relaxed with density functional theory in VASP, a plane-wave PAW code, using vdW-DF3-opt2, a nonlocal van der Waals functional, with spin. DFT starts from a learned potential's guess (PET-MAD or PET-OMat) where that lies near the starting structure, and from the starting structure too where the guess goes far. A few collinear magnetic orders are tried wherever a moment survives, and the relaxation keeps the starting symmetry unless such an order lowers it. All this is at 0 K, for perfectly ordered crystals, without zero-point energy, spin–orbit coupling or a Hubbard U. VASP gives the energies, forces and stresses, and our own optimiser moves the atoms and the cell, with the stress corrected for the finite cutoff."}, "structure": {"cell": {"a": 4.201}, "sites": [["K", "1a", 0, 0, 0], ["B", "6f", 0.1984, 0.5, 0.5]], "relaxed_in": "vdW-DF3-opt2", "starting_structure": "a calculated one from the Materials Project", "before_relaxation": {"space_group": "Pm-3m", "cell": {"a": 4.212}, "sites": [["K", "1a", 0, 0, 0], ["B", "6f", 0.1989, 0.5, 0.5]]}}, "values": {"volume_Å3_per_atom": 10.59, "density_g_per_cm3": 2.33, "formation_energy_eV_per_atom": -0.047, "band_gap_eV": 0.0, "magnetic_order": "none"}, "notes_on_the_results": {"notes": ["Relaxed KB₆: space group Pm-3m, 7 atoms in the primitive cell, 10.59 Å³ per atom, 2.33 g/cm³", "Neighbours: K has 24 B at 3.08 Å. B has 5 B (1 at 1.67 and 4 at 1.79 Å) and 4 K at 3.08 Å.", "Formation energy: −0.047 eV per atom, from bcc K (space group Im-3m) and α-rhombohedral B (space group R-3m).", "Magnetism: no moments survive from a start with parallel spins.", "Band gap (vdW-DF3-opt2): none, so it is a metal. The density of states at the Fermi level, averaged over about 0.1 eV, is 0.17 per eV per atom."]}, "run_times": {"this_calculation": ["VASP, vdW-DF3-opt2 single point, 2 runs (7 atoms): 16 s (54 k-points, spin-polarised, light settings) and 28 s (686 k-points) on 16 vCPUs (AMD EPYC).", "The learned potential PET-OMat, finite-difference Hessian to precondition DFT's relaxation (7 atoms): 11 s on 4 vCPUs (Intel Xeon).", "VASP, vdW-DF3-opt2 relaxation (7 atoms, 256 k-points, 3 steps): 39 s on 16 vCPUs (AMD EPYC).", "VASP, vdW-DF3-opt2 single point with band energies (7 atoms, 686 k-points, bands at 78 k-points): 29 s on 16 vCPUs (Intel Xeon).", "Together these used 31 vCPU-minutes."]}}